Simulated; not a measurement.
{"formula": "BaCa2Ir", "space_group": "Cmcm", "property": "plasma frequency and Fermi velocity", "method": {"name": "r²SCAN+rVV10", "program": "The DFT code and BoltzTraP2 26.3.1", "known_error": "In our tests on 28 metals, its plasma frequencies missed the measured ones by 13% in the median and were mostly too high, most of all in the magnets Fe and FeSn, at 1.7 and 2.6 times the measured."}, "notes": ["BoltzTraP2 interpolated the bands from 344 irreducible k-points. The sums over the Fermi surface are at 300 K, without spin–orbit coupling. The plasma frequency is Drude's, unscreened. All electrons are taken to have one mean free path λ, which isn't calculated. Correlations that make electrons heavier are left out."], "structure": {"cell": {"a": 4.215, "b": 13.174, "c": 9.417}, "sites": [["Ba", "4c", 0, 0.0773, 0.25], ["Ca", "8f", 0, 0.3386, 0.0712], ["Ir", "4c", 0, 0.7481, 0.25]], "relaxed_in": "r²SCAN+rVV10", "starting_structure": "a calculated one from the Alexandria database"}, "values": {"plasma_frequency_eV": 2.71, "rms_fermi_velocity_1e5_m_per_s": 3.95, "resistivity_times_mean_free_path_1e-16_ohm_m2": 27.3, "lowest_plasma_frequency_eV": 2.52, "highest_plasma_frequency_eV": 2.82, "resistivity_times_mean_free_path_along_best_axis_1e-16_ohm_m2": 25.5, "resistivity_times_mean_free_path_along_worst_axis_1e-16_ohm_m2": 30.7}, "ground_state": {"method": "r²SCAN+rVV10", "program": "dft", "energy_above_hull_meV_per_atom": 44, "magnetic_order": "none"}, "notes_on_the_results": {"notes": ["The plasma frequency is 2.82 eV along b, 2.80 along a and 2.52 along c, with a root mean square of 2.71. On their own k-mesh, these sums have 0.59 states per eV and atom at the Fermi level.", "The resistivity times λ is 25.5 × 10⁻¹⁶ Ω m² along b, 26.3 along a and 30.7 along c, with a harmonic mean of 27.3."]}, "run_times": {"this_property": ["r²SCAN+rVV10 single point with band energies, 5 runs (8 atoms, 240 k-points): from 10 s (bands at 66 k-points) to 20 s (bands at 344 k-points) on 16 vCPUs (AMD EPYC), summing to 72 s.", "BoltzTraP2, band interpolation and Boltzmann transport, 3 runs (8 atoms, 6 bands): from 3 s (66 irreducible k-points) to 4 s (344 irreducible k-points) on 4 vCPUs (AMD EPYC), summing to 10 s.", "Together these used 20 vCPU-minutes."]}}